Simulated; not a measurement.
{"formula": "Y3Ru2Ga4", "space_group": "C2/m", "property": "orbital make-up of the electronic states", "method": {"name": "r²SCAN, with Löwdin's projections of the states", "program": "our DFT code", "known_error": "In our tests on 61 crystals, our DFT code and VASP agreed within 0.05 eV on a centre and 1 point on a share nine times in ten, but another choice of orbitals often changes a share by 10 to 60% of itself, and typically moves a centre by 0.1 eV, or by 0.3 for an early metal's d and 0.7 for a metal's p."}, "notes": ["Our DFT code projects the states on free atoms' orbitals, made orthogonal by Löwdin's method, and our own script averages over energy, so counts and shares are approximate.", "A shell's centre is the mean energy of the middle 80% of its filled states, over all its element's atoms, and its marks are the means around their 10% and 90% points. Its count includes its share of the bonds, so a formally empty shell has one too.", "Energies are from the Fermi level, and states are counted down to −12 eV, or −17 for Y 4d, Ga 4s and Ga 4p. A shell may have gaps between its marks, so its centre is a mean and needn't be a level. Weight in a distant band can pull a mark far out, and the centre too.", "Densities of states are of both spins, and are converged to about 5%, except beside narrow peaks and in dips. Those at the Fermi level are averaged over about 0.1 eV, so beside a steep edge they take in its tail.", "The rest of the states lies in shells that aren't named, such as most elements' outer s, or in no orbital, as between the atoms. Most metals' empty p shells aren't projected on, so their neighbours' counts and shares take in part of that weight.", "The d shell of Y is wide enough to take in part of the neighbours' states, so its weight in the filled states and at the Fermi level can be too high."], "structure": {"cell": {"a": 10.498, "b": 4.32, "c": 8.334, "beta": 107.5}, "sites": [["Y", "2a", 0, 0, 0], ["Y", "4i", 0.3698, 0, 0.3086], ["Ru", "4i", 0.3165, 0, 0.6456], ["Ga", "4i", 0.0953, 0, 0.4074], ["Ga", "4i", 0.2811, 0, 0.928]], "relaxed_in": "r²SCAN", "starting_structure": "a calculated one from the Alexandria database"}, "values": {"filled_shells": {"Y 4d": {"electrons_per_atom": 1.9, "centre_eV": -2.19, "lower_mark_eV": -6.4, "upper_mark_eV": -0.3}, "Ru 4d": {"electrons_per_atom": 7.5, "centre_eV": -2.0, "lower_mark_eV": -3.8, "upper_mark_eV": -0.7}, "Ga 4s": {"electrons_per_atom": 1.1, "centre_eV": -6.62, "lower_mark_eV": -8.3, "upper_mark_eV": -3.1}, "Ga 4p": {"electrons_per_atom": 2.2, "centre_eV": -2.4, "lower_mark_eV": -5.5, "upper_mark_eV": -0.6}}, "states_at_the_fermi_level_per_eV_per_atom": 0.52, "mean_states_per_eV_per_atom_in_ranges_from_the_fermi_level": {"−1.5 to 0 eV": 0.78, "−0.3 to 0 eV": 0.54, "0 to 0.3 eV": 0.56, "0 to 1.5 eV": 0.53}, "shares_at_the_fermi_level_percent": {"Y 4d": 36, "Ga 4p": 30, "Ru 4d": 25, "Ga 4s": 3, "the rest": 6}, "states_at_the_fermi_level_per_eV_per_atom_of_its_element": {"Y 4d": 0.56, "Ru 4d": 0.59, "Ga 4s": 0.035, "Ga 4p": 0.36}}, "ground_state": {"method": "r²SCAN", "program": "our DFT code", "energy_above_hull_meV_per_atom": 21, "magnetic_order": "none"}, "notes_on_the_results": {"notes": ["Within 1.5 eV of the Fermi level the density of states, per eV and atom and averaged over about 0.1 eV, is highest (1.04) at the lower end of that range. Within 1.5 eV of the Fermi level it is lowest (0.42) at +1.30 eV."]}, "run_times": {"this_property": ["Our DFT code, r²SCAN single point with density of states (9 atoms, 405 k-points, 2,601-point k-mesh for the density of states): 51 s on 16 vCPUs (AMD EPYC)."]}}